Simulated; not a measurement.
{"formula": "Mg7Zn5", "space_group": "C2/m", "property": "orbital make-up of the electronic states", "method": {"name": "r²SCAN, with Löwdin's projections of the states", "program": "our DFT code", "known_error": "In our tests on 61 crystals, our DFT code and VASP agreed within 0.05 eV on a centre and 1 point on a share nine times in ten, but another choice of orbitals often changes a share by 10 to 60% of itself, and typically moves a centre by 0.1 eV, or by 0.3 for an early metal's d and 0.7 for a metal's p."}, "notes": ["Our DFT code projects the states on free atoms' orbitals, made orthogonal by Löwdin's method, and our own script averages over energy, so counts and shares are approximate.", "A shell's centre is the mean energy of the middle 80% of its filled states, over all its element's atoms, and its marks are the means around their 10% and 90% points. Its count includes its share of the bonds, so a formally empty shell has one too.", "In our tests against measurement (in arXiv:1505.05245 and arXiv:2007.11150), r²SCAN put the d states of Zn and Cd 1.6 to 3.2 eV too high.", "Energies are from the Fermi level, and states are counted down to −17 eV. A shell may have gaps between its marks, so its centre is a mean and needn't be a level. Weight in a distant band can pull a mark far out, and the centre too.", "Densities of states are of both spins, and are converged to about 5%, except beside narrow peaks and in dips. Those at the Fermi level are averaged over about 0.1 eV, so beside a steep edge they take in its tail."], "caution": "Some of these results are doubtful; see the notes after them.", "values": {"filled_shells": {"Zn 3d": {"electrons_per_atom": 10.0, "centre_eV": -7.71, "lower_mark_eV": -8.0, "upper_mark_eV": -7.4}}, "states_at_the_fermi_level_per_eV_per_atom": 0.28, "mean_states_per_eV_per_atom_in_ranges_from_the_fermi_level": {"−1.5 to 0 eV": 0.3, "−0.3 to 0 eV": 0.28, "0 to 0.3 eV": 0.3, "0 to 1.5 eV": 0.34}, "shares_at_the_fermi_level_percent": {"Zn 3d": 1, "the rest": 99}, "states_at_the_fermi_level_per_eV_per_atom_of_its_element": {"Zn 3d": 0.005}}, "structure": {"cell": {"a": 10.151, "b": 4.583, "c": 9.516, "beta": 94.11}, "sites": [["Mg", "2a", 0, 0, 0], ["Mg", "4i", 0.1784, 0, 0.7541], ["Mg", "4i", 0.3473, 0, 0.4963], ["Mg", "4i", 0.4796, 0, 0.7907], ["Zn", "2c", 0, 0, 0.5], ["Zn", "4i", 0.146, 0, 0.2876], ["Zn", "4i", 0.2846, 0, 0.0541]], "relaxed_in": "r²SCAN", "starting_structure": "a calculated one from the Alexandria database"}, "ground_state": {"method": "r²SCAN", "program": "our DFT code", "energy_above_hull_meV_per_atom": 62, "magnetic_order": "none"}, "notes_on_the_results": {"notes": ["Within 1.5 eV of the Fermi level the density of states, per eV and atom and averaged over about 0.1 eV, is highest (0.37) at +1.15 eV. Within 1.5 eV of the Fermi level it is lowest (0.27) at −0.05 eV.", "The rest of the states lies in shells that aren't named, such as most elements' outer s, or in no orbital, as between the atoms. At the Fermi level it is so large that the named shells are a poor description. Most metals' empty p shells aren't projected on, so their neighbours' counts and shares take in part of that weight."]}, "run_times": {"this_property": ["Our DFT code, r²SCAN single point with density of states (12 atoms, 324 k-points, 1,792-point k-mesh for the density of states): 38 s on 16 vCPUs (AMD EPYC)."]}}